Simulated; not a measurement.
{"material": "amorphous As₁₈S₈₂", "nominal_atomic_percent": {"As": 18.0, "S": 82.0}, "how_its_cells_were_made": "A learned potential (a NEP) cooled 6 melts of about 100 atoms (starting temperature 1200 K) at 0.7 K/ps, under 0.3 GPa, and another, PET-MAD, annealed them. VASP, in r²SCAN+rVV10 without spin, then relaxed each glass's atoms and volume at 0 K. The melts were cooled under a load, which was chosen to bring six trial glasses near their measured densities. So fast a quench leaves more disorder than a real glass has, and the composition may really crystallise or unmix.", "cell": "Number 6 of 6. One cell's values scatter about the glass's.", "atoms_in_the_cell": {"As": 18, "S": 82}, "structure": {"method": "A learned potential's quench, last relaxed in r²SCAN+rVV10 by our DFT code.", "cubic_cell_side_angstrom": 14.032, "positions_angstrom": {"As": [[7.59, 0.77, 8.37], [2.77, 1.59, 11.71], [12.55, 1.48, 8.63], [13.02, 3.34, 3.87], [1.11, 10.04, 11.16], [3.02, 7.45, 7.98], [8.92, 12.2, 6.98], [3.36, 4.38, 3.16], [5.35, 13.45, 11.36], [7.64, 3.24, 13.5], [13.11, 6.57, 5.38], [5.97, 3.08, 6.9], [13.91, 10.19, 1.85], [3.49, 4.42, 8.96], [0.2, 0.15, 3.4], [2.1, 4.07, 6.08], [11.21, 7.19, 9.41], [6.48, 4.65, 10.87]], "S": [[12.57, 5.75, 11.97], [0.76, 5.69, 0.32], [10.94, 8.21, 1.65], [3.98, 8.64, 9.67], [7.8, 7.76, 5.91], [2.81, 13.57, 5.33], [12.75, 1.27, 0.56], [1.74, 5.87, 9.04], [12.92, 12.43, 4.15], [10.99, 3.08, 4.91], [11.89, 9.2, 10.23], [7.01, 2.48, 11.46], [9.22, 10.31, 4.25], [12.81, 5.31, 13.98], [12.65, 8.67, 4.58], [3.12, 10.22, 1.87], [0.8, 1.43, 8.95], [9.7, 7.64, 0.16], [8.56, 12.19, 4.71], [8.77, 9.27, 13.28], [7.61, 7.2, 8.99], [6.0, 0.81, 6.74], [10.13, 3.74, 11.18], [2.76, 13.14, 13.47], [0.14, 13.94, 1.16], [3.94, 0.6, 10.01], [4.69, 5.96, 7.69], [9.46, 0.36, 7.12], [13.15, 13.82, 7.15], [12.77, 8.64, 0.7], [12.16, 3.91, 11.13], [2.71, 8.31, 1.15], [1.63, 8.02, 12.05], [1.36, 13.91, 12.16], [13.85, 9.16, 9.52], [10.21, 0.36, 11.04], [4.77, 10.01, 3.06], [7.54, 9.04, 4.4], [10.36, 0.18, 2.47], [9.91, 12.48, 11.69], [9.88, 3.34, 13.22], [5.24, 2.65, 1.92], [14.01, 3.24, 5.93], [4.23, 10.76, 6.27], [6.49, 4.99, 4.02], [2.3, 13.29, 3.36], [7.23, 10.82, 10.59], [1.8, 3.09, 2.07], [11.05, 11.31, 6.73], [9.11, 7.63, 10.31], [8.34, 11.74, 1.37], [10.87, 7.99, 7.33], [7.51, 13.28, 0.27], [3.97, 11.9, 12.36], [1.84, 3.95, 0.2], [5.64, 13.57, 1.09], [4.07, 9.27, 4.88], [7.51, 3.95, 5.46], [12.82, 5.55, 3.4], [2.17, 5.74, 4.61], [6.81, 3.97, 2.27], [9.0, 1.69, 2.69], [7.74, 3.04, 8.36], [4.23, 4.83, 11.1], [3.32, 8.18, 13.21], [2.75, 10.25, 9.53], [5.88, 12.05, 9.64], [10.96, 6.31, 6.15], [3.48, 2.78, 4.75], [7.46, 10.02, 0.64], [7.17, 8.75, 7.71], [2.45, 11.83, 6.36], [0.46, 9.22, 3.83], [12.26, 0.4, 10.6], [11.01, 0.21, 0.52], [9.18, 11.3, 10.14], [5.68, 0.77, 2.72], [6.85, 5.32, 13.02], [12.13, 11.4, 2.6], [1.37, 2.83, 10.38], [10.05, 3.43, 3.11], [12.34, 12.12, 8.04]]}}, "density": {"method": "The volume that VASP's r²SCAN+rVV10 gave after the learned potential's quench.", "known_error": "It was about 4% under the measured density in 32 chalcogenide glasses and films.", "g_per_cm3": 2.39}, "thermal_conductivity": {"method": "Calculated by the harmonic theory of Allen and Feldman, in r²SCAN+rVV10 without spin, by our plane-wave PAW DFT code. That relaxed the cell's atoms again at its volume, to 0.003 eV/Å, and found its force constants by perturbation theory, at 300 eV and Γ. They were interpolated to 4×4×4 wavevectors, with the long-ranged forces of the Born charges. A mode's diffusivity sums its couplings to the others by the heat flux, and we gave that sum's delta function a Gaussian's standard deviation of 0.6 meV, which is four spacings of the lower half of the modes. The modes have Bose–Einstein statistics, and the structure is frozen at every temperature. Anharmonicity, the long free paths of sound waves, any electrons' heat and a film's interfaces are left out.", "known_error": "It usually reads low, and it failed its check on changes. For about 35 chalcogenide glasses and films at room temperature, it gave a median of about 0.75 of the measured value, and 0.6 to 1.15 for eight in ten. Most bulk selenides read about 0.7, as did Ge₂Sb₂Te₅, the best-measured film, while one laboratory's films and two Te-rich glasses mostly read high. It followed the changes among bulk Ge–Ga–Se glasses, but among like tellurides it did worse than assuming none. Other temperatures are unchecked, and many such glasses soften or crystallise below 600 K.", "at_300_k_w_per_m_k": 0.166, "along_x_y_and_z_at_300_k_w_per_m_k": [0.204, 0.136, 0.158], "by_temperature_w_per_m_k": {"100 K": 0.144, "150 K": 0.155, "200 K": 0.161, "250 K": 0.164, "300 K": 0.166, "400 K": 0.168, "500 K": 0.169, "600 K": 0.169}}, "dielectric_response": {"method": "Perturbation theory in r²SCAN+rVV10 by our DFT code, on one shifted k-point, with the ions' part from the harmonic modes at Γ. One soft mode can dominate that part in a cell.", "known_error": "These weren't checked against measurements, and defect levels in a quenched cell's gap can inflate them. In 99 chalcogenide cells the electronic constant was a median 6% above that of a method in VASP, and the static one 9%.", "electronic_dielectric_constant": 5.07, "static_dielectric_constant": 6.13, "mean_born_charges_e": {"As": 1.7, "S": -0.37}}, "run_times": ["r²SCAN+rVV10 relaxation, perturbation theory with a field and Allen–Feldman sums in our DFT code (100 atoms): 556 s on 16 vCPUs (AMD EPYC)."]}